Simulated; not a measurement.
{"title": "Next cycle's ligand exchange, on β-Si₃N₄(0001) with 6.0 NH₂ and 6.0 NH per nm²: first BCl₃ binds at N–H and loses Cl as HCl; then NH₃ replaces the grafted group's Cl with NH₂, releasing HCl (twice); and in this step TaCl₅ binds at the grafted group's N–H and loses Cl as HCl", "sort": "next cycle's ligand exchange", "process": "Steps of this sort occur in a precursor's half-cycle of atomic layer deposition. These molecules and this surface are one of many combinations that were calculated for comparison, and need not be a working process.", "equation": "B–N–H* + TaCl₅ → B–N–TaCl₄* + HCl", "notation": "A star marks what is bound to the surface. The atoms before a grafted atom count the surface's hydrogens that its ligands have taken, and it may be bonded to more.", "surface": "β-Si₃N₄(0001) with 6.0 NH₂ and 6.0 NH per nm², carrying the product of N–H* + BCl₃ → N–BCl₂* + HCl, and then of N–BCl₂* + NH₃ → N–BCl(NH₂)* + HCl, and then of N–BCl(NH₂)* + NH₃ → N–B(NH₂)₂* + HCl. Its B atom is bonded to one NH of the face's own", "molecules": ["BCl₃, boron trichloride", "NH₃, ammonia", "TaCl₅, tantalum pentachloride", "HCl, hydrogen chloride"], "series": [{"series": "on β-Si₃N₄(0001) with 6.0 NH₂ and 6.0 NH per nm², at a grafted M–NH₂: TaCl₅ binds at N–H and loses Cl as HCl", "what_changes": "the hydroxide or amide that is grafted beneath", "here": "B(NH₂)₂"}], "method": {"slab": "The slab was cut from the bulk crystal, with five atomic planes. Its lowest layers are held at the bulk's places, and their cut bonds are capped with H. Its top was annealed with the learned potential PET-MAD-S 1.6, and r²SCAN+rVV10 then chose among several forms. The cell has r²SCAN+rVV10's own lattice constants. The crystal's own narrow channels run straight through the slab, to its held back. For this record DFT relaxed all but the 60 held atoms of the slab's 165 (BSi₄₅N₇₁H₄₈), in a periodic cell of 13.16 by 13.16 Å at 120° (1.50 nm²) that is 27.5 Å high. Any DFT that went into making the slab beforehand, as for its lattice constants, was done in our DFT code, another plane-wave PAW code.", "dft": "Plane-wave PAW DFT in VASP 6.6.1, with a cutoff of 500 eV, the Γ point alone, Gaussian smearing of 0.01 eV and a dipole correction. Each gas is one molecule in a box, at the same cutoff. The PAW datasets are VASP's B_GW, Cl_h, H_GW, N_GW_new, Si and Ta_sv_GW, whose projectors are applied in real space on slabs. Structures were converged on r²SCAN+rVV10's own forces, to 0.03 eV/Å unless a doubt says otherwise, by our optimiser, in which a learned potential only chooses the next point. Each energy is then a single point from a fresh start, with its total moment held at a whole number. Where a closed shell on a slab had orbitals that polarise easily, or a narrow gap, a start with opposed moments was tried too, and a triplet if that won, if the gap was narrow or, in r²SCAN+rVV10, if one atom had filled and empty levels close together. A molecule with a small gap was tried at other total moments. Other methods began from r²SCAN+rVV10's moments, and on a slab kept an open shell's total. The lowest state is given, and that search can miss a lower one. The values in HSE06-D3(BJ), rev-vdW-DF2 and RPBE are such single points on r²SCAN+rVV10's structures, and not those methods' own minima or saddles. RPBE has no dispersion term, so can put a state that dispersion binds, as it does a large adsorbed molecule, far too high. Short launches in RPBE start each run, seed its spins, and print the charges of r²SCAN+rVV10's orbitals, which they then hold still. Their energies and forces, of which VASP can warn, aren't used.", "search": "Paths were searched with the potential PET-MAD (PET-MAD-S 1.6, learned from r²SCAN without spin), with D3(BJ) added. From 16 choices of reacting atoms it relaxed 288 poses with the bonds half made, tried to climb from 34 of them to saddles, and drove the bonds from 20 other starts, and found 47 paths, repeats included. The choices were of these sorts: at an NH₂ bonded to one B, with that group's own hydrogen; at an NH₂ bonded to one B, with the proton brought to an NH₂ bonded to one B; at an NH₂ bonded to one B, with the proton brought to an NH bonded to one B and one Si; at an NH₂ bonded to one B, with the proton brought to an NH₂ bonded to one Si; at an NH₂ bonded to one B, with the proton brought to an NH bonded to two Si. A second learned potential made 181 further searches for saddles and relaxed 200 poses of the adsorbed gas. 6 of the lowest paths were then tried in DFT. The record gives one that runs downhill from the gas if there is one, and otherwise the lowest, preferring those without side reactions. Each saddle has a negative curvature in DFT, and was followed down on both sides. A lower path, or another reaction altogether, may exist. Any barrier between the gas and the path's start wasn't searched for in DFT.", "zero_point_terms": "They are harmonic, from the vibrations of 14 atoms at and around the reacting bonds, with all the others held. Each is for r²SCAN+rVV10's own states, and needn't suit a method whose value is between others. DFT's are from central differences of 0.03 Å, which soften the turning of an X–H, so that a free H₂'s or HF's reads up to about 200i cm⁻¹. "}, "known_errors": ["This sort of step missed our check against measurements. Against 4 measured apparent activation energies, of silanes with silica's OH and of water with Al–CH₃, with zero-point terms added, r²SCAN+rVV10 was off by 0.27 eV on average (31% of their mean size), and too low in 2. On the same structures the error was 0.26 eV (30%) in HSE06-D3(BJ), 0.28 eV (33%) in rev-vdW-DF2, 0.48 eV (56%) in RPBE. Of 5 differences over 0.3 eV between those cases, r²SCAN+rVV10 had the right sign in 3, and was off by 0.45 eV (55%) on average. One reference was measured in supercritical CO₂, and one is our slope through two measured rates. No barrier of a metal precursor, or on a nitride, was checked. As a rough test of energies, one molecule's ligand exchanges in r²SCAN+rVV10 released this share of a whole cycle's measured heat, which includes the film's condensation: 72% for Al₂O₃. These checks, and any counts of repeated searches, are from calculations in our DFT code, another code. On our DFT code's structures for 81 cases, VASP's barriers and energies differed from that code's by a mean 0.016 eV in r²SCAN+rVV10 (1.4% of their mean size), by 0.009 eV or less in HSE06-D3(BJ) and RPBE (under 1%), and by 0.031 eV in rev-vdW-DF2 (3%). In the 38 quickest of 64 cases that were repeated whole, r²SCAN+rVV10's values differed by a median 0.013 eV (1%). But three of those searches ended with another path or site, and had values up to fourfold, or 1.5 eV, apart.", "In 97 random steps of this kind, searched with one potential, a second search with twice the tries found a path more than 0.1 eV lower, or one with no barrier, in 16, where barriers averaged 0.9 eV. Three slower ones hadn't ended, and neither search can find a mechanism that wasn't among its routes.", "In our DFT code, a finer k-mesh moved barriers and reaction energies by under 0.01 eV on average (under 1%), and by 0.17 eV at most.", "Energies are electronic ones, extrapolated to no smearing, with no zero-point, thermal or entropy terms and no spin–orbit coupling. They hold for this slab and coverage, and the slab's size wasn't varied for this case."], "doubts": ["Some of these results are doubtful; see the notes after them."], "reacting_bonds": {"site_and_mechanism": "at an NH₂ bonded to one B, with the proton brought to an NH₂ bonded to one Si", "bonds_to_form": ["Ta166–N160"], "bonds_to_break": ["N160–H161", "Ta166–Cl167"], "pairs_that_the_search_drew_together": ["H161–Cl167", "H161–N142"]}, "outcome": "Two saddles were found on the path. The path's largest rise is from the adsorbed complex to the products apart.", "values": [{"quantity": "barrier", "definition": "The energy of saddle 2 less that of the adsorbed complex. It's the path's largest rise from a minimum to a later saddle. The path itself starts 0.38 eV above the latter, and no barrier between those two was calculated.", "eV": {"r²SCAN+rVV10": 0.95, "HSE06-D3(BJ)": 0.92, "rev-vdW-DF2": 0.91, "RPBE": 0.83}, "agreement": "The slab's 3 methods with dispersion span 0.04 eV, or 4% of r²SCAN+rVV10's value.", "zero_point_term_to_add_eV": {"r²SCAN+rVV10": -0.02}}, {"quantity": "saddle's energy from the gas", "definition": "The energy of saddle 2 less that of the reactants apart. It's negative where the saddle lies below the gas's level.", "eV": {"r²SCAN+rVV10": -0.67, "HSE06-D3(BJ)": -0.75, "rev-vdW-DF2": -0.54, "RPBE": 0.49}, "agreement": "The slab's 3 methods with dispersion agree on the sign, and span 0.21 eV, or 31% of r²SCAN+rVV10's value. RPBE, without dispersion, has the opposite sign to r²SCAN+rVV10.", "zero_point_term_to_add_eV": {"r²SCAN+rVV10": 0.01}}, {"quantity": "reverse barrier", "definition": "The energy of saddle 2 less that of the path's end. It's the largest such rise on the way back from the path's end.", "eV": {"r²SCAN+rVV10": 0.63, "HSE06-D3(BJ)": 0.7, "rev-vdW-DF2": 0.61, "RPBE": 0.48}, "agreement": "The slab's 3 methods with dispersion span 0.09 eV, or 14% of r²SCAN+rVV10's value.", "zero_point_term_to_add_eV": {"r²SCAN+rVV10": 0.01}}, {"quantity": "largest rise", "definition": "Each method's own largest rise from one state to a later one, between the reactants and the products, among the states that it calculated. In r²SCAN+rVV10 it's from the adsorbed complex to the products apart.", "eV": {"r²SCAN+rVV10": 1.46, "HSE06-D3(BJ)": 1.35, "rev-vdW-DF2": 1.35, "RPBE": 0.87}, "agreement": "The slab's 3 methods with dispersion span 0.11 eV, or 8% of r²SCAN+rVV10's value.", "zero_point_term_to_add_eV": {"r²SCAN+rVV10": -0.18}}, {"quantity": "adsorption energy", "definition": "The energy of the adsorbed complex less that of the reactants apart. It's negative where the gas binds, before it reacts. Only places near the reacting sites were searched.", "eV": {"r²SCAN+rVV10": -1.62, "HSE06-D3(BJ)": -1.67, "rev-vdW-DF2": -1.45, "RPBE": -0.34}, "agreement": "The slab's 3 methods with dispersion agree on the sign, and span 0.22 eV, or 14% of r²SCAN+rVV10's value. RPBE, without dispersion, has the same sign as r²SCAN+rVV10.", "zero_point_term_to_add_eV": {"r²SCAN+rVV10": 0.02}}, {"quantity": "reaction energy", "definition": "The energy of the products apart less that of the reactants apart. It's negative where the step releases energy. The surface after was relaxed from this path's end, and may not be in its lowest form.", "eV": {"r²SCAN+rVV10": -0.16, "HSE06-D3(BJ)": -0.32, "rev-vdW-DF2": -0.1, "RPBE": 0.53}, "agreement": "The slab's 3 methods with dispersion agree on the sign, and span 0.22 eV, or 138% of r²SCAN+rVV10's value. RPBE, without dispersion, has the opposite sign to r²SCAN+rVV10.", "zero_point_term_to_add_eV": {"r²SCAN+rVV10": -0.16}}, {"quantity": "reaction energy before anything leaves", "definition": "The energy of the path's end less that of the reactants apart. At the path's end the acid is a salt, with its proton on N142, 1.9 Å from the halide.", "eV": {"r²SCAN+rVV10": -1.3, "HSE06-D3(BJ)": -1.46, "rev-vdW-DF2": -1.15, "RPBE": 0.01}, "agreement": "The slab's 3 methods with dispersion agree on the sign, and span 0.31 eV, or 24% of r²SCAN+rVV10's value.", "zero_point_term_to_add_eV": {"r²SCAN+rVV10": 0.0}}, {"quantity": "desorption energy of what leaves", "definition": "The energy of the products apart less that of the path's end. It includes the surface's relaxation afterwards, and no barrier to it was searched for. At the path's end the acid is a salt, with its proton on N142, 1.9 Å from the halide.", "eV": {"rev-vdW-DF2": 1.05, "RPBE": 0.52}, "zero_point_term_to_add_eV": {"r²SCAN+rVV10": -0.16}}], "rate_constants": {"about": "log₁₀ of rates in s⁻¹ over one saddle at one site, by harmonic transition-state theory. Each takes its method's energies, and r²SCAN+rVV10's quantum vibrations of the atoms that the zero-point terms cover, with those under 50 cm⁻¹ raised to that. The spread is that of the methods with dispersion. It isn't the whole error, since tunnelling, other paths, anharmonic motion and the other atoms' entropy are left out. None is given where a barrier is too low for the theory, or from a molecule that the method binds by under 3kT. They haven't been checked against measurements, and aren't rates of growth or etching.", "tables": [{"of": "From the gas over saddle 2. It's for a free site and an ideal gas at 1 Torr, and holds while adsorbed molecules mostly desorb again. None is given where they would mostly fill the site. The products lie above this saddle, so the whole step can be far slower.", "rates": [{"celsius": 300, "log10_per_second": {"r²SCAN+rVV10": null, "HSE06-D3(BJ)": null, "rev-vdW-DF2": 3.5, "RPBE": -5.5}}, {"celsius": 400, "log10_per_second": {"r²SCAN+rVV10": 3.8, "HSE06-D3(BJ)": null, "rev-vdW-DF2": 2.9, "RPBE": -4.8}}]}, {"of": "From the adsorbed complex over saddle 2. The molecule can desorb instead, so this doesn't rank gases by how readily they react. The products lie above this saddle, so the whole step can be far slower.", "rates": [{"celsius": 100, "log10_per_second": {"r²SCAN+rVV10": -0.4, "HSE06-D3(BJ)": 0.1, "rev-vdW-DF2": 0.2, "RPBE": 1.4}, "spread_in_decades": 0.6}, {"celsius": 200, "log10_per_second": {"r²SCAN+rVV10": 2.3, "HSE06-D3(BJ)": 2.6, "rev-vdW-DF2": 2.7, "RPBE": 3.6}, "spread_in_decades": 0.4}, {"celsius": 300, "log10_per_second": {"r²SCAN+rVV10": 3.9, "HSE06-D3(BJ)": 4.3, "rev-vdW-DF2": 4.3, "RPBE": 5.1}, "spread_in_decades": 0.4}, {"celsius": 400, "log10_per_second": {"r²SCAN+rVV10": 5.1, "HSE06-D3(BJ)": 5.4, "rev-vdW-DF2": 5.4, "RPBE": 6.1}, "spread_in_decades": 0.3}]}, {"of": "Backwards from the path's end over saddle 2. The molecule can desorb instead, so this doesn't rank gases by how readily they react.", "rates": [{"celsius": 100, "log10_per_second": {"r²SCAN+rVV10": 3.4, "HSE06-D3(BJ)": 2.4, "rev-vdW-DF2": 3.6, "RPBE": 5.4}, "spread_in_decades": 1.2}, {"celsius": 200, "log10_per_second": {"r²SCAN+rVV10": 5.2, "HSE06-D3(BJ)": 4.4, "rev-vdW-DF2": 5.4, "RPBE": 6.8}, "spread_in_decades": 1.0}, {"celsius": 300, "log10_per_second": {"r²SCAN+rVV10": 6.4, "HSE06-D3(BJ)": 5.7, "rev-vdW-DF2": 6.5, "RPBE": 7.7}, "spread_in_decades": 0.8}, {"celsius": 400, "log10_per_second": {"r²SCAN+rVV10": 7.2, "HSE06-D3(BJ)": 6.7, "rev-vdW-DF2": 7.3, "RPBE": 8.3}, "spread_in_decades": 0.6}]}]}, "notes": ["Where two minima follow each other on the path, the saddle between them wasn't located. They can differ in conformation or in bonding.", "A separate search over sites and conformers found no product of this equation alone that lies more than 0.05 eV below this path's.", "HSE06-D3(BJ)'s exact exchange is on VASP's coarser grid (PRECFOCK = Fast). "], "states": {"about": "All of these are r²SCAN+rVV10's, unless a key names another method. An atom's number is its place in the cell, and a bonded neighbour is any atom within about 1.3 times the sum of the covalent radii, which at a saddle can be a mere contact. Energies count from the surface before the step, with any arriving gas far away. An imaginary wavenumber is from DFT's curvature along a direction that the optimiser's model gave, so its size is roughly a lower limit. Stiff vibrations are the harmonic ones above 1300 cm⁻¹, of the atoms around the reacting bonds alone. A slab's gap and edges are those of the whole thin slab at its k-points, surface states and underside included, so they aren't the material's own. Where a molecule has no bound empty level, its LUMO is a state of its box. The dipole is the whole cell's, and is positive where its positive end is on top. Bader's charges are from VASP's smooth valence density, in basins that critic2 found, and in tests lay up to 0.23 e from those of our DFT code (about 6% of Si's, and 10% of H's). ", "in_order": [{"state": "the surface before the step", "is": "a minimum", "lengths_Å": {"N160–H161": 1.0, "H161–N142": 3.73}, "stiff_vibrations_per_cm": [1544, 1580, 3468, 3555, 3559, 3680], "bonded_neighbours_Å": {"N142": "H148 1.01, H146 1.01, Si89 1.73", "N160": "H161 1.00, H162 1.01, B159 1.43", "H161": "N160 1.00"}, "bader_charges_e": {"N142": -1.69, "N160": -1.67, "H161": 0.45}, "gap_eV": {"r²SCAN+rVV10": 3.73, "HSE06-D3(BJ)": 4.17}, "band_edges_from_the_vacuum_eV": {"r²SCAN+rVV10": {"highest_filled": -4.3, "lowest_empty": -0.56}, "HSE06-D3(BJ)": {"highest_filled": -4.92, "lowest_empty": -0.75}}, "dipole_e_Å": 0.71}, {"state": "the arriving gas", "is": "a molecule of TaCl₅", "lengths_Å": {"Ta166–Cl167": 2.27}, "bonded_neighbours_Å": {"Ta166": "Cl169 2.27, Cl168 2.27, Cl167 2.27, Cl171 2.32, Cl170 2.32", "Cl167": "Ta166 2.27"}, "bader_charges_e": {"Ta166": 2.5, "Cl167": -0.48}, "homo_lumo_gap_eV": {"r²SCAN+rVV10": 3.79, "HSE06-D3(BJ)": 4.65}}, {"state": "the adsorbed complex", "is": "a minimum off the path, the lowest that was found with the gas whole, which may lie at another site", "energy_eV": -1.62, "lengths_Å": {"Ta166–Cl167": 2.31, "Ta166–N163": 2.29, "Ta166–H164": 2.7}, "stiff_vibrations_per_cm": [1353, 1537, 1603, 3487, 3555, 3576, 3660], "bonded_neighbours_Å": {"N163": "H165 1.03, H164 1.03, B159 1.53, Ta166 2.29", "H164": "N163 1.03", "Ta166": "Cl169 2.28, Cl167 2.31, Cl171 2.35, Cl170 2.35, Cl168 2.36, N163 2.29", "Cl167": "Ta166 2.31"}, "bader_charges_e": {"N163": -1.61, "H164": 0.48, "Ta166": 2.58, "Cl167": -0.53, "sum over the atoms from the gas": -0.17}, "gap_eV": {"r²SCAN+rVV10": 1.15, "HSE06-D3(BJ)": 2.01}, "dipole_e_Å": -0.19, "other_bonds_since_the_reactants": "N163–Ta166 formed"}, {"state": "the path's start", "is": "a minimum", "energy_eV": -1.24, "lengths_Å": {"Ta166–N160": 2.27, "N160–H161": 1.06, "Ta166–Cl167": 2.35, "H161–Cl167": 2.94, "H161–N142": 1.92}}, {"state": "saddle 1", "is": "a saddle", "energy_eV": -1.06, "lengths_Å": {"Ta166–N160": 2.18, "N160–H161": 1.31, "Ta166–Cl167": 2.36, "H161–Cl167": 2.94, "H161–N142": 1.33}, "angles_deg": {"H161–N160–Ta166": 106, "Cl167–Ta166–N160": 83}, "imaginary_wavenumber_per_cm": 1033, "stiff_vibrations_per_cm": [1488, 1588, 1618, 3416, 3431, 3520], "bonded_neighbours_Å": {"N142": "H148 1.02, H146 1.02, H161 1.33, Si89 1.78", "N160": "H162 1.02, H161 1.31, B159 1.49, Ta166 2.18", "H161": "N160 1.31, N142 1.33", "Ta166": "N160 2.18, Cl169 2.31, Cl170 2.32, Cl168 2.35, Cl167 2.36, Cl171 2.39", "Cl167": "Ta166 2.36"}, "bader_charges_e": {"N142": -1.58, "N160": -1.68, "H161": 0.5, "Ta166": 2.6, "Cl167": -0.58}, "gap_eV": {"r²SCAN+rVV10": 1.83, "HSE06-D3(BJ)": 2.68}, "dipole_e_Å": -0.66}, {"state": "intermediate 1", "is": "a minimum", "energy_eV": -1.36, "lengths_Å": {"Ta166–N160": 2.05, "N160–H161": 2.58, "Ta166–Cl167": 2.39, "H161–Cl167": 2.88, "H161–N142": 1.03}}, {"state": "intermediate 2", "is": "a minimum", "energy_eV": -1.34, "lengths_Å": {"Ta166–N160": 2.04, "N160–H161": 3.61, "Ta166–Cl167": 2.41, "H161–Cl167": 2.6, "H161–N142": 1.02}}, {"state": "saddle 2", "is": "a saddle", "energy_eV": -0.67, "lengths_Å": {"Ta166–N160": 1.97, "N160–H161": 3.5, "Ta166–Cl167": 3.83, "H161–Cl167": 1.94, "H161–N142": 1.07}, "angles_deg": {"H161–N160–Ta166": 90, "Cl167–Ta166–N160": 74}, "stiff_vibrations_per_cm": [1411, 1559, 1617, 2621, 3008, 3371, 3419], "bonded_neighbours_Å": {"N142": "H146 1.02, H148 1.04, H161 1.07, Si89 1.81", "N160": "H162 1.02, B159 1.47, Ta166 1.97", "H161": "N142 1.07", "Ta166": "N160 1.97, Cl168 2.26, Cl169 2.29, Cl170 2.30, Cl171 2.40", "Cl167": "none"}, "bader_charges_e": {"N142": -1.61, "N160": -1.61, "H161": 0.53, "Ta166": 2.54, "Cl167": -0.78}, "gap_eV": {"r²SCAN+rVV10": 1.66, "HSE06-D3(BJ)": 2.54}, "dipole_e_Å": -0.58}, {"state": "the path's end", "is": "a minimum", "energy_eV": -1.3, "lengths_Å": {"Ta166–N160": 1.91, "N160–H161": 5.28, "Ta166–Cl167": 6.85, "H161–Cl167": 1.92, "H161–N142": 1.07}, "stiff_vibrations_per_cm": [1393, 1562, 1586, 2552, 3072, 3330, 3407], "bonded_neighbours_Å": {"N142": "H146 1.02, H148 1.04, H161 1.07, Si89 1.81", "N160": "H162 1.03, B159 1.49, Ta166 1.91", "H161": "N142 1.07", "Ta166": "N160 1.91, Cl169 2.29, Cl168 2.32, Cl170 2.35, Cl171 2.35", "Cl167": "none"}, "bader_charges_e": {"N142": -1.58, "N160": -1.59, "H161": 0.53, "Ta166": 2.52, "Cl167": -0.78}, "gap_eV": {"r²SCAN+rVV10": 1.54, "HSE06-D3(BJ)": 2.42}, "dipole_e_Å": -0.58}, {"state": "the surface after the step", "is": "a minimum", "lengths_Å": {"Ta166–N160": 1.89}, "stiff_vibrations_per_cm": [1536, 3257, 3488, 3578], "bonded_neighbours_Å": {"N142": "H148 1.01, H146 1.01, Si89 1.72", "N160": "H162 1.03, B159 1.50, Ta166 1.89", "Ta166": "N160 1.89, Cl169 2.30, Cl168 2.33, Cl170 2.34, Cl171 2.35"}, "bader_charges_e": {"N142": -1.68, "N160": -1.58, "Ta166": 2.52}, "gap_eV": {"r²SCAN+rVV10": 1.1, "HSE06-D3(BJ)": 1.96}, "band_edges_from_the_vacuum_eV": {"r²SCAN+rVV10": {"highest_filled": -5.13, "lowest_empty": -4.02}, "HSE06-D3(BJ)": {"highest_filled": -5.71, "lowest_empty": -3.75}}, "dipole_e_Å": 0.02}, {"state": "the leaving gas", "is": "a molecule of HCl", "lengths_Å": {"H161–Cl167": 1.28}, "stiff_vibrations_per_cm": [2970], "bonded_neighbours_Å": {"H161": "Cl167 1.28", "Cl167": "H161 1.28"}, "bader_charges_e": {"H161": 0.28, "Cl167": -0.28}, "homo_lumo_gap_eV": {"r²SCAN+rVV10": 7.8, "HSE06-D3(BJ)": 8.31}}]}, "structures": {"about": "Positions in Å of the reacting groups and the atoms that hold them, with the vacuum along +z. The slab is periodic in its plane, so two bonded atoms may be printed a cell apart. The minima and saddles are r²SCAN+rVV10's.", "the path's start": "Si89 10.46 0.23 13.01; N142 10.97 0.88 14.53; H146 11.94 1.19 14.58; H148 10.38 1.53 15.02; B159 8.91 -1.68 15.70; N160 10.35 -1.52 16.17; H161 10.67 -0.64 15.66; H162 10.91 -2.26 15.73; Ta166 11.25 -1.26 18.24; Cl167 10.09 0.78 18.17; Cl168 12.24 -3.34 17.80; Cl169 12.22 -0.92 20.29; Cl170 9.38 -2.34 19.08; Cl171 13.03 -0.23 17.08", "saddle 1": "Si89 10.44 0.21 12.96; N142 10.96 0.82 14.55; H146 11.95 1.04 14.60; H148 10.45 1.62 14.93; B159 8.95 -1.54 15.68; N160 10.37 -1.27 16.05; H161 10.68 -0.19 15.36; H162 10.94 -1.98 15.59; Ta166 11.27 -1.01 18.02; Cl167 10.15 1.06 17.96; Cl168 12.24 -3.13 17.67; Cl169 12.32 -0.59 20.03; Cl170 9.46 -2.04 19.06; Cl171 13.12 -0.04 16.85", "saddle 2": "Si89 10.42 0.19 12.94; N142 11.10 0.98 14.43; H146 11.47 0.27 15.07; H148 11.91 1.57 14.14; B159 8.70 -1.64 15.75; N160 9.96 -1.62 16.51; H161 10.41 1.52 15.05; H162 10.70 -2.12 16.00; Ta166 10.73 -0.95 18.20; Cl167 9.19 2.09 16.44; Cl168 11.74 -2.68 19.24; Cl169 11.02 1.05 19.28; Cl170 8.70 -1.20 19.24; Cl171 12.73 -0.45 16.96", "the path's end": "Si89 10.43 0.19 12.95; N142 11.14 0.95 14.44; H146 11.30 0.20 15.11; H148 12.03 1.42 14.18; B159 9.36 -2.31 15.58; N160 10.05 -3.52 16.11; H161 10.50 1.62 14.99; H162 9.99 -4.33 15.48; Ta166 11.03 -4.06 17.65; Cl167 9.24 2.39 16.22; Cl168 12.95 -5.22 17.07; Cl169 10.00 -3.39 19.58; Cl170 9.96 -6.15 17.84; Cl171 12.35 -2.12 17.79"}, "notes_on_the_results": {"doubts": ["Another proposed path, which might be lower, came to nothing in DFT. The path has a hump, beyond which no minimum was found."]}, "run_times": ["search for the lowest product with the learned potential PET-MAD and D3(BJ), 4 runs (163 to 171 atoms): 568 to 928 s each on 16 vCPUs (AMD EPYC, Intel Xeon).", "first guesses at the step's saddles with the learned potential PET-MAD and D3(BJ), 4 runs (163 to 171 atoms): 565 to 970 s each on 16 vCPUs (AMD EPYC).", "relaxations with a learned potential, and not DFT, 5 runs (161 to 171 atoms): 28 to 49 s each on one shared H100.", "checks of the proposed structures with the learned potential PET-MAD and D3(BJ), 5 runs (163 to 171 atoms): 48 to 456 s each on 8 vCPUs (AMD EPYC, Intel Xeon).", "r²SCAN+rVV10 relaxation in VASP, with the learned potential PET-MAD choosing the steps, 23 runs (159 to 171 atoms): 307 to 3,404 s each on 32 vCPUs (AMD EPYC, Intel Xeon).", "r²SCAN+rVV10 single point in VASP, after a rough start in RPBE, 29 runs (159 to 171 atoms): 250 to 1,581 s each on 32 vCPUs (AMD EPYC, Intel Xeon).", "r²SCAN+rVV10 relaxation of a molecule in VASP, with the learned potential PET-MAD choosing the steps, 4 runs (2 to 6 atoms): 66 to 480 s each on 8 vCPUs (AMD EPYC).", "r²SCAN+rVV10 single point of a molecule in VASP, after a rough start in RPBE, 4 runs (2 to 6 atoms): 108 to 684 s each on 8 vCPUs (AMD EPYC).", "search for the step's paths with the learned potential PET-MAD and D3(BJ) (171 atoms): 8,254 s on 16 vCPUs (AMD EPYC).", "searches for saddles and their ends with a learned potential, and not DFT, 3 runs (171 atoms): 33 to 136 s each on one shared H100.", "turning groups about their bonds, with no energies: 3 s on 4 vCPUs (Intel Xeon).", "r²SCAN+rVV10 search for saddles and their ends in VASP, with the learned potential PET-MAD choosing the steps (171 atoms): 63,767 s on 32 vCPUs (AMD EPYC).", "rev-vdW-DF2 single point of a molecule in VASP, after a rough start in RPBE, 2 runs (2 to 6 atoms): 36 to 633 s each on 8 vCPUs (AMD EPYC, Intel Xeon).", "RPBE single point of a molecule in VASP, after a rough start in RPBE, 2 runs (2 to 6 atoms): 16 to 224 s each on 8 vCPUs (AMD EPYC, Intel Xeon).", "HSE06-D3(BJ) single point of a molecule in VASP, after a rough start in RPBE, 2 runs (2 to 6 atoms): 23 to 60 s each on 8 vCPUs (Intel Xeon).", "rev-vdW-DF2 single point in VASP, after a rough start in RPBE, 6 runs (165 to 171 atoms): 267 to 831 s each on 16 vCPUs (AMD EPYC, Intel Xeon).", "RPBE single point in VASP, after a rough start in RPBE, 6 runs (165 to 171 atoms): 259 to 421 s each on 16 vCPUs (AMD EPYC, Intel Xeon).", "HSE06-D3(BJ) single point in VASP, after a rough start in RPBE, 6 runs (165 to 171 atoms): 462 to 1,512 s each on 32 vCPUs (AMD EPYC, Intel Xeon).", "r²SCAN+rVV10 force constants by finite differences in VASP, 6 runs (165 to 171 atoms): 5,191 to 8,923 s each on 32 vCPUs (AMD EPYC, Intel Xeon).", "r²SCAN+rVV10 force constants by finite differences in VASP, 2 runs (2 to 6 atoms): 258 to 2,970 s each on 8 vCPUs (AMD EPYC, Intel Xeon)."]}